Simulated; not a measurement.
{"fragment": "SiCl3N(C(CH3)(NCH3))(CH3)", "formula": "SiC4H9N2Cl3", "face": "NiSi(111)", "about": "Part of a network of reactions for the thermal atomic layer deposition of NiSi on itself. The slab was cut from the crystal at rev-vdW-DF2's lattice (a = 5.156, b = 3.364, c = 5.600 Å), and is 8.2 Å thick, with its lowest 57% of atoms held and Ni and Si outermost. In rev-vdW-DF2 it had the lowest surface energy, by only 1 to 3%, of 39 endings of 9 low-index faces that aren't polar, each in its smallest cell, at chemical potentials midway between those of the film's equilibria with its two neighbouring solids. In rev-vdW-DF2's tests of this slab with Cl, CO and an adatom, a finer k-mesh than the energies' moved an energy of adsorption by up to 0.01 eV (0.8%), a wider cell (where the site was the same) by 0.009 eV (0.7%), and more held layers by 0.03 eV (2.3%), where the percentages are of those energies' mean size.", "method": "Plane-wave PAW DFT. rev-vdW-DF2 made the structures and vibrations, from starts that learned potentials proposed, and r²SCAN+rVV10, optB88-vdW and RPBE are single points on those structures. optB88-vdW is close kin to rev-vdW-DF2, so their agreement shows little, and RPBE has no dispersion, so it binds large fragments too weakly. A star marks what is adsorbed. Each fragment is alone in its cell on a clean face, where a film that grows is crowded and rough. Energies are electronic, with no zero-point energy unless they say so. The slab is Ni56Si64, with its lowest 68 atoms held, in a cell of 1.54 nm² by 27.5 Å, with a dipole correction. Its k-mesh is 2×2 shifted for structures and 3×3 shifted for energies, which are extrapolated from a Gaussian smearing of 0.2 eV. Each energy had a search for lower electronic states. rev-vdW-DF2's also tested for a magnet, and the other methods have spin only where it found one. Free molecules and solids were relaxed in rev-vdW-DF2 too, in cells and meshes of their own, and each method has one cutoff for them and the slab. Atoms count as bonded within 1.22 times the sum of their covalent radii plus 0.1 Å, and hollows of different stacking aren't told apart. Wavenumbers are with the slab held still, so by the reduced mass the stretch of a bond to one of its atoms is too low, by up to about half where that atom is much the lighter.", "search": "The learned potential PET-MAD relaxed 112 starts, which were made by bringing the free molecule down onto the face, so a form that lies behind a barrier isn't among them. It then tried 96 changes to the lowest. Another learned potential relaxed 144 more starts. DFT relaxed 4 of the proposed structures.", "known_errors": ["Against 9 binding energies of H, O and small molecules on Ru, Rh and Ir, derived from measurements, the mean absolute error was 0.33 eV (29% of the mean size) in rev-vdW-DF2, 0.49 (43%) in r²SCAN+rVV10, 0.33 (29%) in optB88-vdW and 0.29 (25%) in RPBE. In rev-vdW-DF2, all of them were too strong. RPBE's error is mostly that of NH₃ and two alkanes, which it binds too weakly or not at all. In rev-vdW-DF2, 7 differences between them of over 0.2 eV (0.61 on average) were 25% off, and 100% had the right sign. So rev-vdW-DF2 missed our pass mark (0.2 eV and 25%, with differences under 50% off and 85% right in sign). Trends between faces are barely tested. No measured case had a halogen, a precursor or a large ligand, or was on Mo or a compound.", "A random 75 early fragments were searched again, about three times as hard and from another seed. In rev-vdW-DF2 that found a state over 0.1 eV lower (3% of a mean formation energy) in 6 of them, by at most 0.8 eV. The larger ones among them had had about 50 to 65 starts on PET-MAD, where later ones have 112."], "adsorption_energy_eV": {"reaction": "SiCl3N(C(CH3)(NCH3))(CH3)(g) → SiCl3N(C(CH3)(NCH3))(CH3)*", "rev-vdW-DF2": -1.23, "r²SCAN+rVV10": -1.48, "optB88-vdW": -1.35, "RPBE": 0.73, "range": "2.21 eV, 185% of their mean size (0.25 eV without RPBE)", "signs": "differ, but only by RPBE's"}, "formation_energy_eV": {"reaction": "4 CH4(g) + 2 NH3(g) + SiH4(g) + 3 HCl(g) → SiCl3N(C(CH3)(NCH3))(CH3)* + 10 H2(g)", "rev-vdW-DF2": 0.23, "r²SCAN+rVV10": 0.45, "optB88-vdW": -0.05, "RPBE": 3.67, "range": "3.72 eV, 338% of their mean size (0.50 eV without RPBE)", "signs": "differ"}, "desorption": {"about": "Whole, by detailed balance with an ideal gas, assuming that every collision sticks with no barrier, on 15 sites a nm². It may react sooner. The adsorbate's atoms vibrate harmonically on a rigid slab, with imaginary modes and those under 50 cm⁻¹ raised to that, which understates the entropy of what is loosely bound.", "°C": [200, 300, 400], "rev-vdW-DF2_zero_point_change_on_adsorbing_eV": 0.02, "free_energy_of_adsorption_at_10_Pa_eV": {"rev-vdW-DF2": [0.39, 0.72, 1.05], "r²SCAN+rVV10": [0.13, 0.47, 0.8], "optB88-vdW": [0.26, 0.6, 0.93]}, "log10_rate_constant_per_s": {"rev-vdW-DF2": [7.8, 10.0, 11.5], "r²SCAN+rVV10": [5.2, 7.8, 9.6], "optB88-vdW": [6.5, 9.0, 10.6], "range": [2.6, 2.2, 1.9]}, "unbound_at_this_structure_or_too_weakly_bound_for_a_rate_in": ["RPBE"]}, "in_rev-vdW-DF2": {"bonded": "N to 2 Si; C to 1 Si", "bonds_to_the_slab_Å": {"N5–Si(s)": [1.98, 2.02], "C6–Si(s)": [2.04]}, "own_bonds_Å": {"C1–N5": 1.5, "N5–C6": 1.53, "C6–C7": 1.53, "C6–N11": 1.5, "N11–C12": 1.48, "N11–Si16": 1.72, "Si16–Cl17": 2.05, "Si16–Cl18": 2.06, "Si16–Cl19": 2.04}, "bader_charge_e": -1.35, "bader_charges_e": {"C1": 0.26, "N5": -1.41, "C6": 0.04, "C7": 0.0, "N11": -1.43, "C12": 0.29, "Si16": 2.91, "Cl17": -0.74, "Cl18": -0.74, "Cl19": -0.74}, "work_function_eV": {"clean": 4.92, "with_it": 4.48}, "largest_move_of_a_slab_atom_Å": 0.25, "wavenumbers_cm-1": "25 38 50 66 88 105 115 133 159 175 190 212 235 257 258 264 293 316 341 358 373 428 468 510 556 582 610 720 745 885 970 986 1054 1061 1076 1084 1104 1118 1178 1354 1386 1406 1418 1422 1433 1435 1447 1461 2903 2926 2931 2983 2991 2994 3001 3034 3067", "poses_and_their_eV_above_it_on_the_structures_mesh": [["N to 2 Si; C to 1 Si", 0.0], ["N to 1 Si", 0.06], ["N to 1 Ni and 1 Si; C to 1 Si", 0.09]], "structure_Å": "C1 0.00 0.00 2.18; H2 -0.79 0.70 1.87; H3 0.37 0.30 3.17; H4 -0.43 -1.01 2.26; N5 1.09 0.01 1.15; C6 2.49 -0.21 1.71; C7 2.46 -1.42 2.65; H8 1.95 -2.27 2.19; H9 1.97 -1.17 3.61; H10 3.48 -1.75 2.89; N11 3.00 1.01 2.40; C12 2.08 2.07 2.88; H13 2.65 3.00 3.03; H14 1.32 2.31 2.13; H15 1.58 1.82 3.84; Si16 4.44 1.05 3.34; Cl17 5.38 2.86 3.11; Cl18 4.02 0.87 5.35; Cl19 5.78 -0.42 2.87; Si(s) 1.09 1.36 -0.29; Si(s) 0.71 -1.35 -0.28; Si(s) 3.58 -0.54 0.02"}, "run_times": ["a search for a fragment's poses with the learned potential PET-MAD (139 atoms): 2,312 s on 16 vCPUs (Intel Xeon).", "relaxations with a learned potential, and not DFT (139 atoms): 36 s on one shared H100.", "rev-vdW-DF2 relaxation of a slab, 5 runs (120 to 139 atoms): 55 to 1,257 s each on 16 vCPUs (AMD EPYC, Intel Xeon).", "rev-vdW-DF2 single point on a slab, with a search for lower electronic states, 4 runs (120 to 139 atoms): 36 to 2,081 s each on 16 vCPUs (AMD EPYC, Intel Xeon).", "r²SCAN+rVV10 single point on a slab, with a search for lower electronic states, 2 runs (120 to 139 atoms): 214 to 306 s each on 16 vCPUs (AMD EPYC).", "optB88-vdW single point on a slab, with a search for lower electronic states, 2 runs (120 to 139 atoms): 69 to 130 s each on 16 vCPUs (AMD EPYC).", "RPBE single point on a slab, with a search for lower electronic states, 2 runs (120 to 139 atoms): 54 to 82 s each on 16 vCPUs (AMD EPYC).", "rev-vdW-DF2 force constants of an adsorbate by finite differences in the DFT code, 4 runs (139 atoms): 795 to 1,152 s each on 16 vCPUs (AMD EPYC, Intel Xeon)."]}